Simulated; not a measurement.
{"formula": "CoVO4", "space_group": "Cmcm", "property": "orbital make-up of the electronic states", "method": {"name": "r²SCAN+U (U = 2.3 eV on Co and 1 eV on V), with Löwdin's projections of the states", "program": "our DFT code", "known_error": "In our tests on eleven compounds of Cr to Ni, VASP's U, which acts on other orbitals than our DFT code's, gave the d states 1 to 9 points more of the valence edge, in one made the lowest empty state another band's, and moved the d states' centre up by up to 0.4 eV and the anion's p down by up to 0.6 in the five where those were compared, while another choice of orbitals often changes a share by 10 to 60% of itself."}, "notes": ["Our DFT code projects the states on free atoms' orbitals, made orthogonal by Löwdin's method, and our own script averages over energy, so counts and shares are approximate.", "A shell's centre is the mean energy of the middle 80% of its filled states, over all its element's atoms, and its marks are the means around their 10% and 90% points. Its count includes its share of the bonds, so a formally empty shell has one too.", "What a shell has below the lowest energy that is counted, as in the 2s bands of N, O and F, is left out, so its count can be short.", "Energies are from the valence-band top, and states are counted down to −12 eV. A shell may have gaps between its marks, so its centre is a mean and needn't be a level. Weight in a distant band can pull a mark far out, and the centre too.", "The U lowers the filled states of the shell that it acts on and raises the empty ones, so these figures depend on its size.", "The shares of the highest filled and the lowest empty state are means over any states that are degenerate with them. Those within 0.3 eV can differ, since a flatter band nearby can outweigh that state.", "The rest of the states lies in shells that aren't named, such as most elements' outer s, or in no orbital, as between the atoms. Most metals' empty p shells aren't projected on, so their neighbours' counts and shares take in part of that weight.", "The remaining notes are on the crystal's structure and ground state.", "In a compound of low-spin Fe, Co or Ni without moments, the gap in r²SCAN+U can be too wide as well as too narrow."], "caution": "The crystal's structure or ground state is in some doubt; see the notes after the results.", "structure": {"cell": {"a": 5.451, "b": 8.128, "c": 5.763}, "sites": [["Co", "4a", 0, 0, 0], ["V", "4c", 0, 0.3536, 0.25], ["O", "8f", 0, 0.2306, 0.0228], ["O", "8g", 0.2308, 0.9828, 0.25]], "relaxed_in": "r²SCAN+U (U = 2.3 eV on Co and 1 eV on V)", "starting_structure": "a calculated one from the Materials Project"}, "values": {"filled_shells": {"Co 3d": {"electrons_per_atom": 7.1, "centre_eV": -2.28, "lower_mark_eV": -4.9, "upper_mark_eV": -0.5}, "V 3d": {"electrons_per_atom": 2.9, "centre_eV": -3.49, "lower_mark_eV": -5.3, "upper_mark_eV": -1.2}, "O 2p": {"electrons_per_atom": 4.8, "centre_eV": -3.01, "lower_mark_eV": -5.2, "upper_mark_eV": -0.8}}, "shares_within_0.3_eV_of_the_valence_band_top_percent": {"O 2p": 55, "Co 3d": 41, "V 3d": 2, "the rest": 1}, "shares_within_0.3_eV_of_the_conduction_band_bottom_percent": {"Co 3d": 50, "V 3d": 34, "O 2p": 8, "the rest": 8}, "shares_of_the_highest_filled_state_percent": {"O 2p": 59, "Co 3d": 40, "the rest": 1}, "shares_of_the_lowest_empty_state_percent": {"Co 3d": 50, "V 3d": 39, "O 2p": 4, "the rest": 7}}, "ground_state": {"method": "r²SCAN+U", "program": "our DFT code", "energy_above_hull_meV_per_atom": 38, "magnetic_order": "none"}, "notes_on_the_results": {"notes": ["The remaining notes are on the crystal's structure and ground state.", "Only estimates put some other structures of this formula higher, so one may still be lower. They rest partly on a stored DFT result in our DFT code's r²SCAN+U+rVV10, shifted by a fit to the scale of our DFT code's r²SCAN+U, and partly on a structure that a learned potential relaxed, and DFT didn't."]}, "run_times": {"this_property": ["Our DFT code, r²SCAN+U single point with density of states (12 atoms, 180 k-points, 1,440-point k-mesh for the density of states): 18 s on 16 vCPUs (AMD EPYC)."]}}